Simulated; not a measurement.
{"step": "Al(C2H5)3* + TaCl5* → Al(C2H5)3Cl* + TaCl4*", "face": "Al₃Ta(110)", "about": "Part of a network of reactions for the thermal atomic layer deposition of Al3Ta on itself. The slab was cut from the crystal at rev-vdW-DF2's lattice (a = 3.846, c = 8.550 Å), and is 8.1 Å thick, with its lowest 57% of atoms held and Al outermost. In rev-vdW-DF2 it had the lowest surface energy of 23 endings of 9 low-index faces that aren't polar, each in its smallest cell, at chemical potentials midway between those of the film's equilibria with its two neighbouring solids. In rev-vdW-DF2's tests of this slab with Cl, CO and an adatom, a finer k-mesh than the energies' moved an energy of adsorption by up to 0.01 eV (0.7%), a wider cell (where the site was the same) by 0.01 eV (0.6%), and more held layers by 0.04 eV (2.3%), where the percentages are of those energies' mean size.", "method": "Plane-wave PAW DFT in our DFT code. rev-vdW-DF2 made the structures and vibrations, from starts that learned potentials proposed, and r²SCAN+rVV10, optB88-vdW and RPBE are single points on those structures. optB88-vdW is close kin to rev-vdW-DF2, so their agreement shows little, and RPBE has no dispersion, so it binds large fragments too weakly. A star marks what is adsorbed. Each fragment is alone in its cell on a clean face, where a film that grows is crowded and rough. Energies are electronic, with no zero-point energy unless they say so. The slab is Al88Ta24, with its lowest 64 atoms held, in a cell of 1.86 nm² by 27.5 Å, with a dipole correction. Its k-mesh is 2×2 shifted for structures and 3×3 shifted for energies, which are extrapolated from a Gaussian smearing of 0.2 eV. Each energy had a search for lower electronic states. rev-vdW-DF2's also tested for a magnet, and the other methods have spin only where it found one. Wavenumbers are with the slab held still, so by the reduced mass the stretch of a bond to one of its atoms is too low, by up to about half where that atom is much the lighter. Reactants and products are each at their lowest found, and apart, from runs that aren't among those timed here. For a metal complex that any cycle doses, a whole silane, H2, O2, O3 and N2O, that is only among the forms in which it lands from the gas. Atoms count as bonded within 1.22 times the sum of their covalent radii plus 0.1 Å, and hollows of different stacking aren't told apart.", "search": "The learned potential PET-MAD began 36 scans and 80 guesses with the bonds half made, and refined the lowest. Another learned potential climbed from 32 copies of the lowest tops. DFT tried 2 of the lowest paths, and a lower one may exist. Moves between sites and conformers are taken to be faster than the step. One calculator jumped between all these structures, which is the likely cause of any warning on its trajectory's energy.", "known_errors": ["Against 15 barriers of small molecules on Ru, Rh, Ir and NiAl, derived from measurements (three are those of functionals that match molecular beams, one of them RPBE), the mean absolute error was 0.41 eV (46% of the mean size) in rev-vdW-DF2, 0.50 (55%) in r²SCAN+rVV10, 0.35 (39%) in optB88-vdW and 0.16 (18%) in RPBE. On average rev-vdW-DF2 put the 7 from the gas 0.56 eV (77%) too low, the 5 splittings on the surface 0.29 eV (31%) too low and the 3 recombinations 0.28 eV (22%) too high. In rev-vdW-DF2, 29 differences between them of over 0.2 eV (0.87 on average) were 58% off, and 86% had the right sign. So rev-vdW-DF2 missed our pass mark (0.2 eV and 25%, with differences under 50% off and 85% right in sign). RPBE met it. Trends between faces are barely tested. No measured case had a halogen, a precursor or a large ligand, or was on Mo or a silicide.", "In all 26 whole reactions that were checked against tabulated enthalpies (of metal halides, carbonyls and RuO₄), all four methods put the way from the gaseous precursor to the film too far uphill, by a mean 1.6 to 1.9 eV a molecule (47% to 57% of the mean size). Their spread doesn't show this error, and how it's shared among the steps is unknown.", "A random 162 steps were searched again on PET-MAD alone, about three times as hard and from another seed. In rev-vdW-DF2 its top was over 0.1 eV lower (about 14% of a typical barrier) in 24, and that much higher in 11. Only 10 of the lower ones were converged saddles that lead to the products, and those were at most 0.5 eV lower.", "As a test of the program alone, VASP made r²SCAN+rVV10 single points on the same structures for 1099 steps of smaller fragments without spin. Its barriers differed from our DFT code's by a mean 0.004 eV (0.6% of their mean size), and by at most 0.03."], "outcome": "In DFT a rough band between a minimum of the reactants and one of the products showed no saddle above both, so the top is the highest minimum on it.", "reaction_energy_eV": {"rev-vdW-DF2": -0.67, "r²SCAN+rVV10": -0.45, "optB88-vdW": -0.81, "RPBE": -1.04, "range": "0.59 eV, 79% of their mean size (0.36 eV without RPBE)", "signs": "agree"}, "in_rev-vdW-DF2": {"apart": {"Al(C2H5)3*": "Al to 2 Al and 1 Ta; C to 1 Al (×2)", "TaCl5*": "Ta to 4 Al and 1 Ta; Cl to 1 Al (×4)", "Al(C2H5)3Cl*": "C to 1 Al; Cl to 1 Al", "TaCl4*": "Ta to 4 Al and 1 Ta; Cl to 1 Al (×4)"}, "along_the_path": {"before": {"eV_against_the_top_on_the_structures_mesh": 0.0, "parting_Ta23–Cl24_Å": 2.44, "forming_Al1–Cl24_Å": 4.65, "bonded": "Al to 2 Al and 1 Ta; C to 1 Al (×2); Ta to 2 Al; Cl to 1 Al (×2); Cl to 1 Al and 1 Ta"}, "top": {"eV_against_the_top_on_the_structures_mesh": 0.0, "parting_Ta23–Cl24_Å": 2.44, "forming_Al1–Cl24_Å": 4.65, "bonded": "Al to 2 Al and 1 Ta; C to 1 Al (×2); Ta to 2 Al; Cl to 1 Al (×2); Cl to 1 Al and 1 Ta"}, "after": {"eV_against_the_top_on_the_structures_mesh": -1.89, "parting_Ta23–Cl24_Å": 4.78, "forming_Al1–Cl24_Å": 2.4, "bonded": "Al to 3 Al and 1 Ta; C to 1 Al (×2); Ta to 4 Al and 1 Ta; Cl to 1 Al (×5)"}}, "at_the_top": {"bonds_to_the_slab_Å": {"Al1–Al(s)": [2.6, 2.66], "Al1–Ta(s)": [2.81], "C9–Al(s)": [2.18], "C16–Al(s)": [2.16], "Ta23–Al(s)": [2.7, 3.27], "Cl24–Al(s)": [2.5], "Cl27–Al(s)": [2.51], "Cl28–Al(s)": [2.79], "Cl28–Ta(s)": [2.86]}, "own_bonds_Å": {"Al1–C2": 2.0, "C2–C5": 1.53, "Al1–C9": 2.27, "C9–C12": 1.53, "Al1–C16": 2.34, "C16–C19": 1.54, "Ta23–Cl24": 2.44, "Ta23–Cl25": 2.34, "Ta23–Cl26": 2.29, "Ta23–Cl27": 2.54, "Ta23–Cl28": 2.52}, "bader_charge_e": -2.6, "bader_charges_e": {"Al1": 1.42, "C2": -0.64, "C5": 0.02, "C9": -0.82, "C12": 0.02, "C16": -0.79, "C19": 0.02, "Ta23": 1.55, "Cl24": -0.71, "Cl25": -0.54, "Cl26": -0.55, "Cl27": -0.72, "Cl28": -0.69}, "work_function_eV": {"clean": 4.01, "with_it": 4.35}, "d_band_centre_of_the_bonded_atoms_when_clean_eV": 0.47, "moment_of_the_cell_μB": 0.41, "largest_move_of_a_slab_atom_Å": 0.18, "wavenumbers_cm-1": "28 35 44 58 65 69 72 80 84 95 99 108 115 121 124 134 138 144 153 161 167 179 188 190 207 212 220 231 246 268 270 272 307 310 334 353 363 375 515 547 580 610 880 885 889 928 943 947 974 984 997 1163 1167 1172 1196 1202 1208 1354 1358 1361 1382 1387 1397 1411 1414 1440 1441 1442 1447 2822 2877 2878 2892 2893 2903 2936 2941 2946 2948 2961 2977 3007 3016 3026", "structure_Å": "Al1 0.00 0.00 1.55; C2 -0.90 -0.92 3.08; H3 -0.68 -0.35 4.00; H4 -2.00 -0.84 2.94; C5 -0.52 -2.39 3.27; H6 -0.80 -3.01 2.40; H7 0.57 -2.53 3.42; H8 -1.03 -2.85 4.13; C9 -0.14 2.14 2.31; H10 0.39 1.57 3.09; H11 0.50 3.04 2.23; C12 -1.51 2.54 2.87; H13 -1.45 2.81 3.94; H14 -1.92 3.43 2.36; H15 -2.27 1.75 2.77; C16 2.22 0.04 2.29; H17 2.85 -0.87 2.25; H18 1.48 -0.27 3.07; C19 3.01 1.22 2.86; H20 2.42 2.14 2.90; H21 3.88 1.44 2.22; H22 3.40 1.02 3.87; Ta23 -6.41 1.74 2.61; Cl24 -4.51 0.20 2.64; Cl25 -5.84 2.84 4.60; Cl26 -7.77 -0.08 2.94; Cl27 -8.25 3.50 2.54; Cl28 -4.71 3.31 1.62; Ta(s) -0.22 -0.44 -1.21; Al(s) 0.01 2.18 0.14; Al(s) 2.23 0.36 0.16; Al(s) -4.80 0.32 0.16; Al(s) -6.95 1.98 -0.02; Al(s) -9.02 3.71 0.16; Ta(s) -4.48 2.94 -1.20; Al(s) -4.22 5.51 -0.03"}}, "notes": ["Whatever has over nine atoms other than H is in a wider cell than the rest. Each energy is taken against its own cell's clean slab.", "Past the top further bonds part, to give Al(C2H5)Cl* + TaCl4* + 2 C2H5*, so the path doesn't end at the equation's products, and any backward rate follows only from detailed balance."], "doubts": ["Some of these results are doubtful; see the notes after them."], "notes_on_the_results": {"doubts": ["TaCl4* had the program's warning on its electronic state: unconfirmed state.", "The top had the program's warning on its electronic state: unconfirmed state."]}, "run_times": ["a search for a fragment's poses with the learned potential PET-MAD (134 atoms): 3,593 s on 16 vCPUs (Intel Xeon).", "a search for a step's saddles with the learned potential PET-MAD (140 atoms): 6,078 s on 16 vCPUs (AMD EPYC).", "rev-vdW-DF2 search for a saddle and its ends in our DFT code, with the learned potential PET-MAD choosing the steps (140 atoms): 5,079 s on 16 vCPUs (AMD EPYC).", "rev-vdW-DF2 relaxation of a slab in our DFT code (112 atoms): 74 s on 16 vCPUs (AMD EPYC).", "rev-vdW-DF2 single point on a slab in our DFT code, with a search for lower electronic states, 2 runs (112 atoms): 42 to 577 s each on 16 vCPUs (AMD EPYC).", "r²SCAN+rVV10 single point on a slab in our DFT code, with a search for lower electronic states (112 atoms): 257 s on 16 vCPUs (AMD EPYC).", "optB88-vdW single point on a slab in our DFT code, with a search for lower electronic states (112 atoms): 103 s on 16 vCPUs (AMD EPYC).", "RPBE single point on a slab in our DFT code, with a search for lower electronic states (112 atoms): 89 s on 16 vCPUs (Intel Xeon).", "searches for saddles and their ends with a learned potential, and not DFT (140 atoms): 51 s on one shared H100.", "a run of our DFT code that needed more memory (140 atoms): 340 s on 16 vCPUs (AMD EPYC).", "rev-vdW-DF2 single point on a slab in our DFT code, with a search for lower electronic states (140 atoms): 1,100 s on 32 vCPUs (Intel Xeon).", "r²SCAN+rVV10 single point on a slab in our DFT code, with a search for lower electronic states (140 atoms): 578 s on 32 vCPUs (Intel Xeon).", "optB88-vdW single point on a slab in our DFT code, with a search for lower electronic states (140 atoms): 598 s on 32 vCPUs (Intel Xeon).", "RPBE single point on a slab in our DFT code, with a search for lower electronic states (140 atoms): 554 s on 32 vCPUs (Intel Xeon).", "rev-vdW-DF2 force constants of an adsorbate by finite differences in our DFT code, 5 runs (140 atoms): 783 to 3,720 s each on 16 vCPUs (AMD EPYC, Intel Xeon)."]}